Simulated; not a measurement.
{"series": "A free film of cubic (Fm-3m) HfO2 with (111) faces, 5 layers of cations thick, bare", "what_changes": "the strain", "about": "These values are gathered from the members' own records, and the series may have further members that aren't given here. A pair of members is compared in the methods that have both. The methods disagree on it if two put it in opposite orders, each by more than any stated margin, and it's otherwise too close to tell if one is within that margin. Signs are counted likewise. A percentage is null where the mean size is within the margin. Agreement between methods doesn't show that they're right.", "quantities": [{"quantity": "the mean surface energy of its two faces, in J/m²", "methods_and_checks": ["Single points, in VASP unless another code is named, on r²SCAN+rVV10 structures that the learned potential PET-MAD searched, at 0 K with static nuclei. One-shot HSE06 is HSE06's energy and levels on r²SCAN+rVV10's orbitals, without self-consistency. r²SCAN+rVV10's bare surface energies, as means over Wulff shapes, against 17 measured on oxides, nearly all by calorimetry on powders: 28% off on average (our mark is 25%), and 7 are too large in size; the changes between them are 79% off (mark 50%), and 37 of 49 go the right way. This missed our marks. The measurements disagree too: monoclinic ZrO2 has 3.45 J/m² by its heat of solution (Radha et al., 2009), and 1.93 by that of adsorbing water (Drazin and Castro, 2015). r²SCAN+rVV10's shifts of the outer atoms, against 18 from diffraction on TiO2, Al2O3, MgO and ZnO: 64% off on average (our mark is 40%), and 12 are too large in size; 16 of 18 have the right sign. This missed our marks. A search with twice the effort, from another seed, found a lower form, by over 0.02 J/m², in 0 of 40 bare films that keep their phase. The largest gain was 0.00 J/m², or 0% of their mean surface energy. The records give the forms so found, but a film with no such start may have missed as much."], "members": [{"member": "at -3% biaxial strain", "note": "It keeps its phase only while its symmetry is held.", "r²SCAN+rVV10": 1.035, "r²SCAN": 0.77, "PBEsol": 0.743, "LDA": 1.009, "one-shot HSE06": 0.659}, {"member": "at -1.5% biaxial strain", "note": "It keeps its phase only while its symmetry is held.", "r²SCAN+rVV10": 1.195, "r²SCAN": 0.934, "PBEsol": 0.898, "LDA": 1.16, "one-shot HSE06": 0.827}, {"member": "at its crystal's own lattice", "note": "It keeps its phase only while its symmetry is held.", "r²SCAN+rVV10": 1.345, "r²SCAN": 1.089, "PBEsol": 1.042, "LDA": 1.3, "one-shot HSE06": 0.981}, {"member": "at +1.5% biaxial strain", "note": "It keeps its phase only while its symmetry is held.", "r²SCAN+rVV10": 1.482, "r²SCAN": 1.231, "PBEsol": 1.177, "LDA": 1.428, "one-shot HSE06": 1.123}, {"member": "at +3% biaxial strain", "note": "It keeps its phase only while its symmetry is held.", "r²SCAN+rVV10": 1.61, "r²SCAN": 1.364, "PBEsol": 1.303, "LDA": 1.548, "one-shot HSE06": 1.267}, {"member": "with its lattice free", "note": "It keeps its phase only while its symmetry is held.", "r²SCAN+rVV10": 1.198, "r²SCAN": 0.969, "PBEsol": 0.907, "LDA": 1.08, "one-shot HSE06": 0.846}], "agreement": {"margin": 0.02, "all methods": {"on_each_member's_sign": {"agree": 6, "disagree": 0}, "on_each_pair's_order": {"agree": 14, "disagree": 1}}, "r²SCAN against r²SCAN+rVV10": {"on_each_member's_sign": {"agree": 6, "disagree": 0}, "on_each_pair's_order": {"agree": 14, "disagree": 0, "too_close_to_tell": 1}, "mean_difference": -0.251, "mean_absolute_difference_as_percent_of_the_mean_size": 19.2, "mean_absolute_difference_in_changes_between_members_as_percent_of_their_mean_size": 5.9}, "PBEsol against r²SCAN+rVV10": {"on_each_member's_sign": {"agree": 6, "disagree": 0}, "on_each_pair's_order": {"agree": 14, "disagree": 0, "too_close_to_tell": 1}, "mean_difference": -0.299, "mean_absolute_difference_as_percent_of_the_mean_size": 22.8, "mean_absolute_difference_in_changes_between_members_as_percent_of_their_mean_size": 3.2}, "LDA against r²SCAN+rVV10": {"on_each_member's_sign": {"agree": 6, "disagree": 0}, "on_each_pair's_order": {"agree": 14, "disagree": 0, "too_close_to_tell": 1}, "mean_difference": -0.0567, "mean_absolute_difference_as_percent_of_the_mean_size": 4.3, "mean_absolute_difference_in_changes_between_members_as_percent_of_their_mean_size": 14.2}, "one-shot HSE06 against r²SCAN+rVV10": {"on_each_member's_sign": {"agree": 6, "disagree": 0}, "on_each_pair's_order": {"agree": 14, "disagree": 0, "too_close_to_tell": 1}, "mean_difference": -0.36, "mean_absolute_difference_as_percent_of_the_mean_size": 27.5, "mean_absolute_difference_in_changes_between_members_as_percent_of_their_mean_size": 5.6}}}, {"quantity": "the film's energy over the compound's usual crystal, in meV per cation", "methods_and_checks": ["Single points, in VASP unless another code is named, on r²SCAN+rVV10 structures that the learned potential PET-MAD searched, at 0 K with static nuclei. One-shot HSE06 is HSE06's energy and levels on r²SCAN+rVV10's orbitals, without self-consistency. r²SCAN+rVV10's bare surface energies, as means over Wulff shapes, against 17 measured on oxides, nearly all by calorimetry on powders: 28% off on average (our mark is 25%), and 7 are too large in size; the changes between them are 79% off (mark 50%), and 37 of 49 go the right way. This missed our marks. The measurements disagree too: monoclinic ZrO2 has 3.45 J/m² by its heat of solution (Radha et al., 2009), and 1.93 by that of adsorbing water (Drazin and Castro, 2015). r²SCAN+rVV10's shifts of the outer atoms, against 18 from diffraction on TiO2, Al2O3, MgO and ZnO: 64% off on average (our mark is 40%), and 12 are too large in size; 16 of 18 have the right sign. This missed our marks. A search with twice the effort, from another seed, found a lower form, by over 0.02 J/m², in 0 of 40 bare films that keep their phase. The largest gain was 0.00 J/m², or 0% of their mean surface energy. The records give the forms so found, but a film with no such start may have missed as much."], "members": [{"member": "at -3% biaxial strain", "note": "It keeps its phase only while its symmetry is held.", "r²SCAN+rVV10": 535.5, "r²SCAN": 504.9, "PBEsol": 456.0, "LDA": 459.7, "one-shot HSE06": 474.7}, {"member": "at -1.5% biaxial strain", "note": "It keeps its phase only while its symmetry is held.", "r²SCAN+rVV10": 537.2, "r²SCAN": 501.8, "PBEsol": 457.2, "LDA": 475.2, "one-shot HSE06": 474.4}, {"member": "at its crystal's own lattice", "note": "It keeps its phase only while its symmetry is held.", "r²SCAN+rVV10": 572.4, "r²SCAN": 532.2, "PBEsol": 489.6, "LDA": 522.9, "one-shot HSE06": 507.4}, {"member": "at +1.5% biaxial strain", "note": "It keeps its phase only while its symmetry is held.", "r²SCAN+rVV10": 637.3, "r²SCAN": 592.3, "PBEsol": 550.2, "LDA": 598.7, "one-shot HSE06": 570.3}, {"member": "at +3% biaxial strain", "note": "It keeps its phase only while its symmetry is held.", "r²SCAN+rVV10": 729.8, "r²SCAN": 680.1, "PBEsol": 636.8, "LDA": 701.1, "one-shot HSE06": 664.4}, {"member": "with its lattice free", "note": "It keeps its phase only while its symmetry is held.", "r²SCAN+rVV10": 532.0, "r²SCAN": 499.3, "PBEsol": 452.5, "LDA": 462.6, "one-shot HSE06": 470.4}], "agreement": {"margin": 3.0, "all methods": {"on_each_member's_sign": {"agree": 6, "disagree": 0}, "on_each_pair's_order": {"agree": 12, "disagree": 1, "too_close_to_tell": 2}}, "r²SCAN against r²SCAN+rVV10": {"on_each_member's_sign": {"agree": 6, "disagree": 0}, "on_each_pair's_order": {"agree": 13, "disagree": 0, "too_close_to_tell": 2}, "mean_difference": -38.9, "mean_absolute_difference_as_percent_of_the_mean_size": 6.6, "mean_absolute_difference_in_changes_between_members_as_percent_of_their_mean_size": 10.3}, "PBEsol against r²SCAN+rVV10": {"on_each_member's_sign": {"agree": 6, "disagree": 0}, "on_each_pair's_order": {"agree": 14, "disagree": 0, "too_close_to_tell": 1}, "mean_difference": -83.6, "mean_absolute_difference_as_percent_of_the_mean_size": 14.2, "mean_absolute_difference_in_changes_between_members_as_percent_of_their_mean_size": 7.0}, "LDA against r²SCAN+rVV10": {"on_each_member's_sign": {"agree": 6, "disagree": 0}, "on_each_pair's_order": {"agree": 13, "disagree": 0, "too_close_to_tell": 2}, "mean_difference": -54.0, "mean_absolute_difference_as_percent_of_the_mean_size": 9.1, "mean_absolute_difference_in_changes_between_members_as_percent_of_their_mean_size": 25.6}, "one-shot HSE06 against r²SCAN+rVV10": {"on_each_member's_sign": {"agree": 6, "disagree": 0}, "on_each_pair's_order": {"agree": 14, "disagree": 0, "too_close_to_tell": 1}, "mean_difference": -63.8, "mean_absolute_difference_as_percent_of_the_mean_size": 10.8, "mean_absolute_difference_in_changes_between_members_as_percent_of_their_mean_size": 3.4}}}, {"quantity": "the film's gap, in eV", "methods_and_checks": ["Single points, in VASP unless another code is named, on r²SCAN+rVV10 structures that the learned potential PET-MAD searched, at 0 K with static nuclei. One-shot HSE06 is HSE06's energy and levels on r²SCAN+rVV10's orbitals, without self-consistency. The crystals' ionisation energies in HSE06, one-shot or self-consistent, against 9 from photoemission on oxides and GaN: 7% off on average (our mark is 10%), and 3 are too large in size; the changes between them are 71% off (mark 50%), and 24 of 27 go the right way. This missed our marks. A search with twice the effort, from another seed, found a lower form, by over 0.02 J/m², in 0 of 40 bare films that keep their phase. The largest gain was 0.00 J/m², or 0% of their mean surface energy. The records give the forms so found, but a film with no such start may have missed as much. One-shot gaps are wider than self-consistent ones by 10% in TiO2, 32% in CeO2, and within 5% of them in our other compounds that had both."], "members": [{"member": "at -3% biaxial strain", "note": "It keeps its phase only while its symmetry is held.", "r²SCAN+rVV10": 4.59, "one-shot HSE06": 5.77}, {"member": "at -1.5% biaxial strain", "note": "It keeps its phase only while its symmetry is held.", "r²SCAN+rVV10": 4.54, "one-shot HSE06": 5.71}, {"member": "at its crystal's own lattice", "note": "It keeps its phase only while its symmetry is held.", "r²SCAN+rVV10": 4.49, "one-shot HSE06": 5.67}, {"member": "at +1.5% biaxial strain", "note": "It keeps its phase only while its symmetry is held.", "r²SCAN+rVV10": 4.45, "one-shot HSE06": 5.62}, {"member": "at +3% biaxial strain", "note": "It keeps its phase only while its symmetry is held.", "r²SCAN+rVV10": 4.41, "one-shot HSE06": 5.59}, {"member": "with its lattice free", "note": "It keeps its phase only while its symmetry is held.", "r²SCAN+rVV10": 4.57, "one-shot HSE06": 5.74}], "agreement": {"margin": 0.05, "one-shot HSE06 against r²SCAN+rVV10": {"on_each_member's_sign": {"agree": 6, "disagree": 0}, "on_each_pair's_order": {"agree": 9, "disagree": 0, "too_close_to_tell": 6}, "mean_difference": 1.17, "mean_absolute_difference_as_percent_of_the_mean_size": 26.1, "mean_absolute_difference_in_changes_between_members_as_percent_of_their_mean_size": 6.9}}}, {"quantity": "the crystal's ionisation energy through the film's faces, as their mean, in eV", "methods_and_checks": ["Single points, in VASP unless another code is named, on r²SCAN+rVV10 structures that the learned potential PET-MAD searched, at 0 K with static nuclei. One-shot HSE06 is HSE06's energy and levels on r²SCAN+rVV10's orbitals, without self-consistency. The crystals' ionisation energies in HSE06, one-shot or self-consistent, against 9 from photoemission on oxides and GaN: 7% off on average (our mark is 10%), and 3 are too large in size; the changes between them are 71% off (mark 50%), and 24 of 27 go the right way. This missed our marks. A search with twice the effort, from another seed, found a lower form, by over 0.02 J/m², in 0 of 40 bare films that keep their phase. The largest gain was 0.00 J/m², or 0% of their mean surface energy. The records give the forms so found, but a film with no such start may have missed as much. One-shot gaps are wider than self-consistent ones by 10% in TiO2, 32% in CeO2, and within 5% of them in our other compounds that had both."], "members": [{"member": "at -3% biaxial strain", "note": "It keeps its phase only while its symmetry is held.", "r²SCAN+rVV10": 7.47, "one-shot HSE06": 8.17}, {"member": "at -1.5% biaxial strain", "note": "It keeps its phase only while its symmetry is held.", "r²SCAN+rVV10": 7.33, "one-shot HSE06": 8.03}, {"member": "at its crystal's own lattice", "note": "It keeps its phase only while its symmetry is held.", "r²SCAN+rVV10": 7.2, "one-shot HSE06": 7.9}, {"member": "at +1.5% biaxial strain", "note": "It keeps its phase only while its symmetry is held.", "r²SCAN+rVV10": 7.07, "one-shot HSE06": 7.76}, {"member": "at +3% biaxial strain", "note": "It keeps its phase only while its symmetry is held.", "r²SCAN+rVV10": 6.94, "one-shot HSE06": 7.64}, {"member": "with its lattice free", "note": "It keeps its phase only while its symmetry is held.", "r²SCAN+rVV10": 7.27, "one-shot HSE06": 7.97}], "agreement": {"margin": 0.05, "one-shot HSE06 against r²SCAN+rVV10": {"on_each_member's_sign": {"agree": 6, "disagree": 0}, "on_each_pair's_order": {"agree": 15, "disagree": 0}, "mean_difference": 0.698, "mean_absolute_difference_as_percent_of_the_mean_size": 9.7, "mean_absolute_difference_in_changes_between_members_as_percent_of_their_mean_size": 1.4}}}, {"quantity": "the mean surface stress, in N/m", "methods_and_checks": ["Single points, in VASP unless another code is named, on r²SCAN+rVV10 structures that the learned potential PET-MAD searched, at 0 K with static nuclei. One-shot HSE06 is HSE06's energy and levels on r²SCAN+rVV10's orbitals, without self-consistency. It hasn't been checked against measurements. A search with twice the effort, from another seed, found a lower form, by over 0.02 J/m², in 0 of 40 bare films that keep their phase. The largest gain was 0.00 J/m², or 0% of their mean surface energy. The records give the forms so found, but a film with no such start may have missed as much."], "members": [{"member": "at -3% biaxial strain", "note": "It keeps its phase only while its symmetry is held.", "r²SCAN+rVV10": 6.39}, {"member": "at -1.5% biaxial strain", "note": "It keeps its phase only while its symmetry is held.", "r²SCAN+rVV10": 6.3}, {"member": "at its crystal's own lattice", "note": "It keeps its phase only while its symmetry is held.", "r²SCAN+rVV10": 6.2}, {"member": "at +1.5% biaxial strain", "note": "It keeps its phase only while its symmetry is held.", "r²SCAN+rVV10": 6.03}, {"member": "at +3% biaxial strain", "note": "It keeps its phase only while its symmetry is held.", "r²SCAN+rVV10": 5.87}]}]}